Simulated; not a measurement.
{"formula": "Sc5Rh4Ag", "space_group": "P4/mmm", "property": "electric field gradients and quadrupole couplings", "method": {"name": "r²SCAN", "program": "dft", "known_error": "In our tests on 74 crystals, 83 quadrupole couplings of various elements lay typically 10% from the measured ones, and within 25% four times in five, though small ones can be far off."}, "notes": ["The gradients are for atoms at rest. Vzz is the tensor's principal value of largest size. A coupling is the size of eQVzz/h, for the isotope's tabulated quadrupole moment Q (Stone, IAEA, INDC(NDS)-0833, 2021). A site's number counts its element's sites in the structure's order."], "caution": "Some of these results are doubtful; see the notes after them.", "values": {"sites": {"Sc1": {"Vzz_1e21_V_per_m2": -0.41, "asymmetry": 0.0, "Vzz_axis": "along c", "isotope": "45Sc", "quadrupole_coupling_size_MHz": 2.16, "highest_NQR_line_MHz": 0.463}, "Sc2": {"Vzz_1e21_V_per_m2": -0.57, "asymmetry": 0.0, "Vzz_axis": "along c", "isotope": "45Sc", "quadrupole_coupling_size_MHz": 3.05, "highest_NQR_line_MHz": 0.654}, "Sc3": {"Vzz_1e21_V_per_m2": -0.64, "asymmetry": 0.0, "Vzz_axis": "along c", "isotope": "45Sc", "quadrupole_coupling_size_MHz": 3.4, "highest_NQR_line_MHz": 0.728}, "Rh1": {"Vzz_1e21_V_per_m2": 0.65, "asymmetry": 0.0}, "Rh2": {"Vzz_1e21_V_per_m2": 0.36, "asymmetry": 0.0}, "Ag": {"Vzz_1e21_V_per_m2": 2.21, "asymmetry": 0.0}}}, "structure": {"cell": {"a": 3.198, "c": 16.856}, "sites": [["Sc", "1a", 0, 0, 0], ["Sc", "2g", 0, 0, 0.1922], ["Sc", "2g", 0, 0, 0.385], ["Rh", "2h", 0.5, 0.5, 0.0963], ["Rh", "2h", 0.5, 0.5, 0.2904], ["Ag", "1d", 0.5, 0.5, 0.5]], "relaxed_in": "r²SCAN", "starting_structure": "a calculated one from the Open Quantum Materials Database"}, "ground_state": {"method": "r²SCAN", "program": "dft", "energy_above_hull_meV_per_atom": 0, "magnetic_order": "none"}, "notes_on_the_results": {"notes": ["At Sc1, a coarser mesh of k-points changes the gradient by 5%.", "At Rh1, Rh2 and Ag, a coarser mesh of k-points may change the gradient by up to a quarter, or by 0.04 × 10²¹ V/m² where it is small."]}, "run_times": {"this_property": ["r²SCAN single point with electric field gradients, 2 runs (10 atoms): 11 s (1,176 k-points) and 23 s (2,352 k-points) on 16 vCPUs (AMD EPYC)."]}}